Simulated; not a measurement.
{"formula": "Pb2(BO3)Br", "space_group": "P321", "property": "large polarons", "method": {"name": "r²SCAN, by Fröhlich's model and Feynman's solution of it, from the band masses, the Born charges and the vibrations at Γ", "program": "dft", "known_error": "In our tests on six simple semiconductors and halides, the electrons' coupling lay within 20% of the value that follows from measurements in five (listed by Devreese, arXiv:cond-mat/0004497) and was half of it in CuCl (whose measured phonon we took from memory), and holes, edges of d or f bands and compounds of Pb, Bi or Po weren't tested."}, "notes": ["Spin–orbit coupling is left out. Where the edge is made of the p, d or f levels of Pb or Br, it can change a mass severalfold, and the other values change with the mass.", "Masses are in electron masses, at the polar phonons' energy from each band edge, and α is the Fröhlich coupling. The model leaves out short-range forces, which can trap a carrier whatever its α.", "Here k is in the reciprocal vectors of the cell that is given.", "The remaining notes are on the crystal's structure and ground state.", "The gap in r²SCAN is typically 20 to 30% too narrow, by our tests.", "With spin–orbit coupling a gap in r²SCAN is usually too narrow, so it needn't be nearer the real one than the gap without."], "values": {"electron_frohlich_coupling": 3.72, "electron_polaron_binding_meV": 114, "electron_polaron_mass_m_e": 2.2, "hole_frohlich_coupling": 4.26, "hole_polaron_binding_meV": 130, "hole_polaron_mass_m_e": 3.2, "mean_longitudinal_polar_phonon_meV": 29}, "structure": {"cell": {"a": 4.99, "c": 6.79}, "sites": [["Pb", "2d", "1/3", "2/3", 0.21], ["B", "1a", 0, 0, 0], ["O", "3e", 0.7238, 0, 0], ["Br", "1b", 0, 0, 0.5]], "relaxed_in": "r²SCAN", "starting_structure": "a calculated one from the Open Quantum Materials Database"}, "ground_state": {"method": "r²SCAN", "program": "dft", "energy_above_hull_meV_per_atom": 0, "magnetic_order": "none"}, "notes_on_the_results": {"notes": ["ε∞ is 4.00 and ε₀ is 12.1, and 1/ε∞ − 1/ε₀, as a mean over directions, is 0.167. The longitudinal polar modes that screen most lie between 10 and 90 meV. One mean stands for them only roughly.", "Electrons, at M: the conductivity mass is 0.84, and α uses ⟨√m⟩² = 0.89. Summed over the polar modes, α is 3.72, and with a mean phonon of 29 meV the length √(ħ/2mω) is 12.1 Å. The polaron is bound by 114 meV, and its mass is 2.2. By direction and band, the masses run from about 0.54 to 1.7 or more, so one mass stands for them only roughly.", "Holes, at a point near k = (0.39, 0, 0.31): the conductivity mass is 1.1, and α uses ⟨√m⟩² = 1.1. Summed over the polar modes, α is 4.26, and with a mean phonon of 29 meV the length √(ħ/2mω) is 10.8 Å. The polaron is bound by 130 meV, and its mass is 3.2."]}, "run_times": {"this_property": ["r²SCAN DFPT Γ-point phonons, permittivity and Born charges with their ground state (7 atoms, 100 k-points, 144-point k-mesh for the field's response in a reduced basis): 2.4 min on 16 vCPUs (AMD EPYC).", "r²SCAN single point with band energies, 3 runs (7 atoms, 100 k-points): from 6 s (bands at 1 k-point) to 33 s (bands at 197 k-points) on 4 vCPUs, summing to 59 s.", "Together these used 42 vCPU-minutes."]}}